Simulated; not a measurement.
{"step": "Si–H → bare Si + H in a nearby bond, in a cell of charge −1", "site": "a dangling bond on Si, backed by two O and one Si", "place": "0.9 Å into the amorphous SiO₂ from interface 1, Si(001) under SiO₂", "stack": "SiO₂ on Si(001) (model 2)", "series": ["H that leaves one passivated site, to end in a nearby bond (at H134, a dangling bond on Si, backed by two O and one Si) in a stack of SiO₂ on Si(001) (model 2), by the charge"], "model": "The clean cell has 257 atoms and is 12.2 × 12.2 Å in the plane. It repeats 18 Å of Si and 12 Å of amorphous SiO₂, with no vacuum. In the plane the Si has r²SCAN's lattice constant (a = 5.444 Å). The film is one small, fully bonded network of about 2.2 g/cm³, which stands in for the glass. The channel's atoms with one, two and three bonds to O number 5, 4 and 3 at interface 1, and 3, 4 and 5 at interface 2. The cell is one of 48 networks that were annealed by switching bonds under a model of springs, with six H atoms on chosen sorts of site. The learned potential PET-MAD relaxed the lowest, and r²SCAN chose among eight for a low energy, a clean gap, a small field in the channel and a usual density. The cell was aged until 47 anneals and pushes with PET-MAD proposed nothing that r²SCAN put 0.01 eV lower. r²SCAN then relaxed its atoms and its period. A real interface has many local structures, and this is only one.", "method": "Plane-wave PAW DFT in our DFT code, with waves that fade out about a cutoff of 510 eV and end at 561, the one k-point (¼, ¼, ¼) and 0.01 eV of Gaussian smearing. A model of springs sketched routes for this step, with its possible partners and the sides from which they meet. PET-MAD and another learned potential followed those, and proposed 2 routes. The meta-GGA r²SCAN took a single point at each one's top, and relaxed the ends of the lowest 1, with all atoms free in a fixed lattice. It ran a climbing-image nudged elastic band of five inner images on 1 of them. The values in the screened hybrid HSE06 and the double range-separated hybrid HISS are single points on r²SCAN's structures. A charge's periodic images are removed by this study's own solution of Komsa and Pasquarello's model for layered dielectrics. A band edge is the bulk's in the same functional, lined up by the potential in its layer. Every functional's start, top and end were solved with a search for lower electronic states. This is one step at one site of one model, and another mechanism can be lower. The energies have no vibrations, tunnelling or temperature.", "known_errors": "Against 10 measured activation energies of H₂'s reaction with dangling bonds and of the H's loss, with zero-point terms, HSE06 was 0.35 eV off on average (16% of their size). That missed our marks, but beat predicting no change between like cases. The others' mean misses were: HISS 0.36 eV (17%), r²SCAN 0.39 eV (18%). At the Si and Ge of a channel, its barriers counted from H₂ in the gas were on average 0.33 eV too low (21%), and its energies to free an H atom 0.48 eV too high (18%). Some of the measured barriers count from H₂ dissolved in the oxide, which could move that first error by 0.1 eV (6%) either way. Those are all in Si, SiGe, SiC or SiO₂, and no other material's, passivant's or step's energy was checked. This stack's HSE06 barrier for holes from Si into amorphous SiO₂, as a mean over its interfaces, is 0.73 eV (16%) under the median of 4 laboratories' measurements. This stack's HSE06 barrier for electrons from the valence edge of Si into amorphous SiO₂, as a mean over its interfaces, is 0.51 eV (12%) under the median of 2 laboratories' measurements. In 162 cases drawn at random, a wider search from another seed found a top over 0.1 eV lower in r²SCAN for 11, by up to 1.05 eV (65% of its barrier). In 124 cases, VASP's r²SCAN barrier on the same structures differed by 0.01 eV on average (0.9%).", "notes": ["In r²SCAN H258 ends on Si146 alone, and not midway in a bond.", "The hybrids' values are single points on r²SCAN's path.", "In HSE06, HISS and r²SCAN the start has an electron in the stack's own bands, or on atoms further from the site. Its energy then may depend on this thin cell, so no barrier or reaction energy uses it.", "In HSE06, HISS and r²SCAN the top has an electron in the stack's own bands, or on atoms further from the site. Its energy then may depend on this thin cell, so no barrier or reaction energy uses it."], "conventions": "The reaction energy is the end's less the start's. Each is this route's own local minimum, with the reactants or the products side by side, and their lowest form can lie well under it. Atoms keep their numbers in the clean stack, but for added ones and the site's own H, which follow those, and z runs across the layers. Each near atom is given in one periodic image, so a bond may cross the cell's edge. An IAO charge is an atom's charge in our DFT code's intrinsic atomic orbitals. This thin cell's gap is wider than the bulk's, so it can hold a carrier on atoms that it would leave in a thick layer.", "bonds_in_r²SCAN": {"broken": ["Si126–Si146", "Si133–H258"], "formed": ["Si146–H258"]}, "eV over the neutral passivated site alone and an electron at the conduction edge of Si": {"end": {"HSE06": 2.81, "HISS": 2.99, "r²SCAN": 2.82}}, "paths": {"r²SCAN": {"distance_along_it_angstrom": [0.0, 1.17, 2.24, 3.07, 3.82, 4.54, 5.35], "uncorrected_energy_eV": [0.0, 0.73, 3.1, 2.64, 2.59, 2.5, 2.44], "lengths_angstrom": {"Si126–Si146": [2.33, 2.4, 2.72, 3.12, 3.35, 3.6, 3.66], "Si126–H258": [3.14, 2.5, 1.8, 1.71, 2.03, 2.46, 2.74], "Si133–H258": [1.48, 1.48, 1.92, 2.61, 2.74, 2.73, 2.83], "Si146–H258": [3.04, 2.25, 1.64, 1.49, 1.46, 1.45, 1.45]}}}, "hydrogen's_vibrations_in_r²SCAN": {"moving_atoms_with_all_others_held": ["H258"], "harmonic_modes_per_cm": {"start": [808, 843, 2175], "top": ["662i", 736, 1450], "end": [791, 854, 2326]}, "zero_point_energy_to_add_eV": {"barrier": {"H": -0.102, "D": -0.072}, "reverse_barrier": {"H": -0.111, "D": -0.078}, "reaction_energy": {"H": 0.009, "D": 0.006}}}, "electrons_in_HSE06": {"gap of Si, eV": 1.13, "start": {"iao_charges": {"H258": -0.16, "Si133": 1.16, "Si126": -0.19, "Si146": 1.46}, "hirshfeld_spins": {"Si18": 0.01, "Si16": 0.01, "Si35": 0.01, "Si40": 0.01}}, "top": {"iao_charges": {"H258": -0.05, "Si133": 0.83, "Si126": -0.03, "Si146": 1.54}, "hirshfeld_spins": {"Si126": 0.01, "Si18": 0.01, "Si62": 0.01, "Si71": 0.01}}, "end": {"iao_charges": {"H258": -0.18, "Si133": 0.9, "Si126": -0.24, "Si146": 1.55}, "hirshfeld_spins": {"Si133": 0.42, "Si126": 0.12}, "localised orbitals over the valence edge of Si": [{"eV": 0.62, "spin": "down", "filling": 1.0, "largest_shares": {"Si126": 0.3, "Si133": 0.12, "Si116": 0.05}}, {"eV": 1.2, "spin": "up", "filling": 1.0, "largest_shares": {"Si126": 0.23, "Si133": 0.14, "Si107": 0.05, "Si100": 0.04}}]}}, "ends_in_r²SCAN": {"start": [{"atom": "H258", "bonds_angstrom": {"Si133": 1.482}}, {"atom": "Si133", "bonds_angstrom": {"H258": 1.482, "O234": 1.641, "O215": 1.65, "Si126": 2.447}, "bond_angles_degrees": [103.2, 104.7, 106.3, 109.0, 115.3, 117.0]}, {"atom": "Si126", "bonds_angstrom": {"Si146": 2.328, "Si116": 2.398, "Si133": 2.447, "Si117": 2.451}, "bond_angles_degrees": [93.0, 104.3, 106.3, 106.9, 120.4, 122.1]}, {"atom": "Si146", "bonds_angstrom": {"O209": 1.609, "O244": 1.628, "O220": 1.628, "Si126": 2.328}, "bond_angles_degrees": [107.6, 107.9, 108.1, 108.9, 109.3, 114.8]}], "end": [{"atom": "H258", "bonds_angstrom": {"Si146": 1.454}}, {"atom": "Si133", "bonds_angstrom": {"O234": 1.664, "O215": 1.674, "Si126": 2.477}, "bond_angles_degrees": [104.3, 110.7, 111.8]}, {"atom": "Si126", "bonds_angstrom": {"Si117": 2.379, "Si116": 2.388, "Si133": 2.477}, "bond_angles_degrees": [111.1, 116.4, 121.1]}, {"atom": "Si146", "bonds_angstrom": {"H258": 1.454, "O209": 1.61, "O220": 1.617, "O244": 1.619}, "bond_angles_degrees": [106.5, 108.5, 109.7, 110.0, 110.3, 111.7]}]}, "near_atoms_in_r²SCAN_angstrom": {"start": {"H258": [0.6, -0.83, 1.5], "Si146": [-0.42, 1.57, -0.06], "Si126": [0.3, -0.08, -1.53], "Si133": [0.83, -1.64, 0.27], "O244": [0.61, 1.67, 1.2], "O220": [-1.92, 1.35, 0.54], "O209": [-0.41, 2.99, -0.82], "O234": [-0.19, -2.92, 0.42], "O215": [2.38, -2.19, 0.36], "Si116": [-1.59, -0.46, -2.96], "O211": [3.45, 0.14, 0.11], "Si162": [-2.79, 1.25, 1.89], "O254": [-3.45, -1.49, -0.18], "Si140": [1.67, 2.62, 1.96], "Si117": [2.04, 0.95, -2.91], "O233": [-3.21, -0.29, 2.15], "Si153": [3.79, -1.39, 0.48], "O197": [-1.89, 1.71, 3.15], "O243": [-2.38, -2.76, 1.92], "Si9": [-1.07, -3.67, 1.58], "Si155": [-0.88, 4.13, -1.87], "O256": [1.42, -3.38, -2.62], "O224": [1.44, 4.13, 1.43], "O246": [-0.14, -4.03, 2.86], "Si105": [-0.93, -2.07, -4.56], "Si107": [2.69, -0.87, -4.36]}, "top, those over 0.1 Å from the start": {"H258": [0.0, 0.0, 0.0], "Si146": [-0.45, 1.57, 0.07], "Si126": [0.45, -0.27, -1.72], "Si133": [0.77, -1.68, 0.51], "O244": [0.54, 1.78, 1.33], "O220": [-1.98, 1.47, 0.56], "O209": [-0.32, 2.77, -0.99], "O234": [-0.13, -3.07, 0.51], "O215": [2.36, -2.19, 0.63], "Si140": [1.68, 2.72, 1.98], "Si117": [2.04, 1.03, -3.0], "Si9": [-1.1, -3.75, 1.63], "O224": [1.45, 4.18, 1.34], "O246": [-0.22, -4.12, 2.95]}, "end, those over 0.1 Å from the start": {"H258": [-1.01, 0.48, -0.37], "Si146": [-0.64, 1.79, 0.16], "Si126": [0.7, -0.73, -2.14], "Si133": [0.89, -1.53, 0.2], "O220": [-1.94, 2.34, 0.95], "O209": [-0.28, 2.83, -1.02], "O234": [-0.08, -2.85, 0.45], "O215": [2.44, -2.09, 0.54], "O211": [3.65, 0.13, -0.03], "Si162": [-2.86, 1.56, 2.01], "O254": [-3.49, -1.65, -0.27], "Si117": [2.13, 0.98, -2.97], "O233": [-3.09, 0.01, 1.65], "Si153": [3.88, -1.36, 0.52], "O197": [-2.08, 1.52, 3.42], "O243": [-2.27, -2.54, 1.92], "Si9": [-1.05, -3.56, 1.56], "O256": [1.53, -3.69, -2.69]}}, "run_times": ["r²SCAN relaxation in our DFT code (257 atoms): 65 s on 16 vCPUs (AMD EPYC).", "r²SCAN single point with a search for lower states in our DFT code, 4 runs (257 atoms): 113 to 1,058 s each on 16 vCPUs (AMD EPYC, Intel Xeon, Intel Xeon 6975P-C).", "sketches of the reaction's routes from a model of springs: 5 s on 2 vCPUs (AMD EPYC).", "searches for saddles and their ends with a learned potential, and not DFT (257 atoms): 11 s on one shared H100.", "r²SCAN single point in our DFT code, 2 runs (257 atoms): 72 to 270 s each on 16 vCPUs (AMD EPYC, Intel Xeon).", "r²SCAN relaxation of a reaction's end in our DFT code, 2 runs (257 atoms): 508 to 595 s each on 16 vCPUs (AMD EPYC, Intel Xeon).", "search of the reaction's routes with the learned potential PET-MAD (257 atoms): 610 s on 16 vCPUs (AMD EPYC).", "r²SCAN elastic band in our DFT code (257 atoms): 2,390 s on 32 vCPUs (AMD EPYC 9755).", "HSE06 single point with a search for lower states in our DFT code, 3 runs (257 atoms): 653 to 838 s each on 32 vCPUs (AMD EPYC).", "HSE06 single point with a search for lower states in our DFT code (257 atoms): 34 s on one H100.", "HISS single point with a search for lower states in our DFT code, 3 runs (257 atoms): 679 to 1,729 s each on 32 vCPUs (AMD EPYC, Intel Xeon).", "HISS single point with a search for lower states in our DFT code (257 atoms): 48 s on one H100.", "r²SCAN displacements of hydrogen in our DFT code, 3 runs (257 atoms): 363 to 611 s each on 16 vCPUs (AMD EPYC, AMD EPYC 9755)."]}